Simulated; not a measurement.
{"formula": "Nb3B2", "space_group": "P4/mbm", "property": "dilute substitutional solute", "of": {"solute": "Si"}, "method": {"name": "r²SCAN supercell, relaxed in a fixed cell and corrected for its strain", "program": "dft", "known_error": "In pure non-magnetic metals, plain r²SCAN missed 22 measured heats of solution by 0.13 eV on average and up to 0.5, 32 changes of volume by 0.6 Å³ and up to 3.8, with transition metals' the worst, and 18 bindings with a vacancy by 0.07 eV and up to 0.2, and all three heats at saturation were 0.3 to 0.7 eV too high; no compound was checked."}, "notes": ["One atom of Si took the place of one of B or Nb in a supercell of 60 atoms that repeats every 9.4 Å, and the atoms were relaxed in the fixed cell. Each of three unlike sites was calculated.", "No site between the atoms was calculated. Each relaxation kept its starting symmetry, so a lower form with less would have been missed. Zero-point motion and the entropy of vibrations are left out.", "An element's sites are numbered in the order in which the structure lists them."], "values": {"replaces": "B", "heat_of_solution_from_its_element_eV": -1.29, "chemical_potential_of_the_replaced_atom_for_that_heat_from_its_element_eV": -1.78, "heat_of_solution_at_saturation_eV": 0.88, "change_of_volume_Å3_per_solute_atom": 8.4}, "structure": {"cell": {"a": 6.206, "c": 3.296}, "sites": [["Nb", "2a", 0, 0, 0], ["Nb", "4h", 0.1784, 0.6784, 0.5], ["B", "4g", 0.3946, 0.8946, 0]], "relaxed_in": "r²SCAN", "starting_structure": "a calculated one from the Materials Project"}, "ground_state": {"method": "r²SCAN", "program": "dft", "energy_above_hull_meV_per_atom": 0, "magnetic_order": "none"}, "notes_on_the_results": {"notes": ["Its heat of solution on B is −1.29 eV, counted from Si (space group Fd-3m), so dissolving it gives off heat. That is for the growth of the host that favours the solute most, with a chemical potential, counted from the element at 0 K, of −1.78 eV for B, in equilibrium with elemental Nb. It would be 0.65 eV on Nb1 and 3.21 eV on Nb2, in the growth that favours each. So those differences aren't site preferences. In a growth in which the host is poorest in B, the Si prefers the site of B to that of Nb1 by 2.10 eV. In a growth in which the host is poorest in Nb, the Si prefers the site of B to that of Nb1 by 1.69 eV. At saturation the heat on B is 0.88 eV, with chemical potentials, counted from the elements at 0 K, of −1.93 eV for Si and −1.54 eV for B, in equilibrium with solid NbB from the Materials Project and solid Nb₅SiB₂ from the Materials Project. The higher that is, the less dissolves.", "Relaxing moves the nearest atom, B, by 0.14 Å outwards. By the cell's stress and the host's bulk modulus, each atom of Si would swell the crystal by 8.4 Å³, or 66% of a mean atom's volume. For the fixed cell's strain, 0.05 eV has been taken off its energy there. For so large a misfit, larger cells changed the heats by up to 0.2 eV in our tests. No moment was put on the solute."]}, "run_times": {"this_property": ["Choice of a supercell: 2 s on 16 vCPUs (AMD EPYC).", "r²SCAN single point, 9 runs: from 25 s (10 atoms, 1,080 k-points) to 3.8 min (60 atoms, 180 k-points) on 16 vCPUs, summing to 16 min.", "r²SCAN relaxation in a fixed cell, 6 runs (60 atoms, 24 k-points): from 28 s (4 steps) to 2.3 min (7 steps) on 16 vCPUs, summing to 6.9 min.", "Together these used 6.2 vCPU-hours.", "Its runs, timed or not, include those on the perfect crystal, but not any shared ones behind its elements' energies and its competing phases."]}}